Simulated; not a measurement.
{"formula": "YAgSeS", "space_group": "P2_1", "property": "Seebeck coefficient against doping and temperature", "of": {"carriers": "holes"}, "method": {"name": "Boltzmann equation at a constant relaxation time, on r²SCAN's bands with spin–orbit coupling", "program": "The DFT code and BoltzTraP2 26.3.1", "known_error": "In our only tests with gaps over 1 eV in r²SCAN, on three oxides and TiCoSb, whose gaps reach 2.2 eV, it fell short of all 14 measured coefficients, typically by a third."}, "notes": ["BoltzTraP2 interpolated the bands from 230 k-points that symmetry leaves distinct, and misses further points near the edges by about 1 meV.", "Each mass is that of one parabolic band with as many holes and the same conductivity or Seebeck coefficient.", "The values without an axis are for grains of all orientations side by side. In so low a symmetry the axes are the conductivity's principal ones, which are found anew at each doping and temperature.", "While one sign of carrier conducts, the coefficient depends on how the relaxation time changes with energy, and not on its length. The second set of values has scattering in proportion to the density of states, which in doped crystals missed measurements by more, nearly always falling short, and sometimes had the wrong sign.", "Doping only moves the Fermi level in the static crystal's bands, which is crude at 10²¹ per cm³. Phonon drag and polarons are left out, and whether the crystal can be so doped or so heated isn't calculated.", "The remaining notes are on the crystal's structure and ground state.", "r²SCAN puts Cu's and Ag's filled d levels too high, so such a compound's gap is typically 0.6 to 1.1 eV too narrow, and can close."], "caution": "Some of these results are doubtful; see the notes after them.", "values": {"net_doping_per_cm3": [1e+18, 1e+19, 1e+20, 1e+21], "seebeck_coefficient_microvolt_per_K": {"300 K": [424, 232, 81, 34], "600 K": [519, 323, 147, 75], "900 K": [588, 392, 210, 116]}, "seebeck_coefficient_with_scattering_by_density_of_states_microvolt_per_K": {"300 K": [370, 183, 45, -30], "600 K": [459, 264, 91, -27], "900 K": [513, 316, 130, -9]}, "seebeck_coefficient_by_axis_microvolt_per_K": {"best conducting": {"300 K": [423, 231, 81, 38], "600 K": [519, 323, 148, 79], "900 K": [589, 393, 212, 118]}, "second": {"300 K": [426, 234, 83, 33], "600 K": [522, 327, 150, 73], "900 K": [591, 394, 212, 112]}, "third": {"300 K": [424, 232, 79, 27], "600 K": [516, 320, 143, 72], "900 K": [583, 386, 204, 119]}}, "conductivity_over_relaxation_time_1e18_per_ohm_m_s": {"300 K": [0.046, 0.45, 4.1, 25], "600 K": [0.042, 0.41, 3.8, 24], "900 K": [0.037, 0.36, 3.4, 22]}, "conductivity_over_relaxation_time_by_axis_1e18_per_ohm_m_s": {"best conducting": {"300 K": [0.055, 0.55, 4.9, 31], "600 K": [0.05, 0.49, 4.6, 30], "900 K": [0.044, 0.43, 4.0, 27]}, "second": {"300 K": [0.045, 0.44, 4.1, 26], "600 K": [0.041, 0.41, 3.9, 25], "900 K": [0.037, 0.36, 3.4, 23]}, "third": {"300 K": [0.038, 0.38, 3.4, 17], "600 K": [0.034, 0.34, 3.1, 17], "900 K": [0.029, 0.29, 2.7, 16]}}, "undoped_seebeck_coefficient_microvolt_per_K": {"900 K": -115}, "undoped_seebeck_coefficient_with_scattering_by_density_of_states_microvolt_per_K": {"900 K": -178}, "undoped_seebeck_coefficient_by_axis_microvolt_per_K": {"best conducting": {"900 K": -330}, "second": {"900 K": 120}, "third": {"900 K": -65}}, "undoped_conductivity_over_relaxation_time_1e18_per_ohm_m_s": {"900 K": 0.00057}, "undoped_conductivity_over_relaxation_time_by_axis_1e18_per_ohm_m_s": {"best conducting": {"900 K": 0.00071}, "second": {"900 K": 0.00055}, "third": {"900 K": 0.00046}}, "undoped_carriers_of_each_sign_per_cm3": {"900 K": 7000000000000000.0}, "fermi_level_below_the_valence_band_top_eV": {"300 K": [-0.06, 0.0, 0.12, 0.42], "600 K": [-0.18, -0.06, 0.1, 0.39], "900 K": [-0.33, -0.15, 0.05, 0.35]}, "conductivity_mass_in_electron_masses": {"300 K": [0.61, 0.62, 0.68, 1.1], "600 K": [0.67, 0.68, 0.74, 1.2], "900 K": [0.77, 0.78, 0.83, 1.3]}, "seebeck_mass_in_electron_masses": {"300 K": [0.58, 0.59, 0.61, 1.1], "600 K": [0.61, 0.61, 0.64, 1.3], "900 K": [0.69, 0.7, 0.75, 1.4]}, "highest_power_factor_over_relaxation_time_1e10_W_per_m_K2_s": {"300 K": 3.0, "600 K": 13, "900 K": 30}, "doping_at_that_power_factor_per_cm3": {"300 K": 4e+19, "600 K": 1e+21, "900 K": 1e+21}, "seebeck_coefficient_at_that_power_factor_microvolt_per_K": {"300 K": 137, "600 K": 75, "900 K": 116}, "with_a_coefficient_of_at_least_100_microvolt_per_K": {"highest_power_factor_over_relaxation_time_1e10_W_per_m_K2_s": {"600 K": 8.4}, "doping_at_that_power_factor_per_cm3": {"600 K": 1e+20}, "seebeck_coefficient_at_that_power_factor_microvolt_per_K": {"600 K": 131}}, "gap_of_these_bands_eV": 1.42}, "structure": {"cell": {"a": 4.185, "b": 6.666, "c": 6.667, "beta": 91.06}, "sites": [["Ag", "2a", 0.0009, 0, 0.2519], ["Y", "2a", 0.2267, 0.4922, 0.2648], ["Se", "2a", 0.2782, 0.1967, 0.9499], ["S", "2a", 0.261, 0.7945, 0.5489]], "relaxed_in": "r²SCAN", "starting_structure": "a calculated one from the Open Quantum Materials Database"}, "ground_state": {"method": "r²SCAN", "program": "dft", "energy_above_hull_meV_per_atom": 20, "magnetic_order": "none"}, "notes_on_the_results": {"notes": ["The bands have a gap of 1.42 eV, against a gap of 1.43 eV without spin–orbit coupling.", "Within 0.3 eV of their top, the valence bands have maxima at Γ (one valley).", "The undoped values hang on the gap, and the coefficient above all on the assumption that electrons and holes have the same relaxation time. At 900 K they hold only for a perfect crystal, since a real one's defects can outnumber so few carriers. At 300 and 600 K the gap is too wide for the sums to give them.", "The highest power factor is sought among the dopings of 10¹⁷ to 10²¹ per cm³ that give the coefficient the carriers' own sign, and leave the Fermi level within 0.5 eV of the gap. At 600 and 900 K it is still rising at one of those limits. At 600 K its coefficient is under 100 μV/K in size, so the carriers' own conduction of heat would leave a poor thermoelectric."]}, "run_times": {"this_property": ["r²SCAN+SOC single point with band energies, 3 runs (8 atoms, 54 k-points): from 41 s (bands at 138 k-points) to 49 s (bands at 50 k-points) on 16 vCPUs (Intel Xeon), summing to 2.3 min.", "BoltzTraP2, band interpolation and Boltzmann transport (8 atoms, 14 bands, 230 irreducible k-points): 7 s on 4 vCPUs (AMD EPYC).", "BoltzTraP2, band interpolation and search for valleys (8 atoms, 14 bands, 230 irreducible k-points): 3 s on 4 vCPUs (AMD EPYC).", "Together these used 38 vCPU-minutes."]}}